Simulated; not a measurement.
{"series": "Ni in conducting nitrides, on a metal's site", "what_changes": "the host", "about": "These values are gathered from the members' own records, and the series may have further members that aren't given here. A pair of members is compared in the methods that have both. The methods disagree on it if two put it in opposite orders, each by more than any stated margin, and it's otherwise too close to tell if one is within that margin. Signs are counted likewise. A percentage is null where the mean size is within the margin. Agreement between methods doesn't show that they're right.", "quantities": [{"quantity": "the solution energy from the guest's element, with the replaced atom going to its own pure element, in eV", "methods_and_checks": ["Calculated in the DFT code at 0 K, at r²SCAN's structures, which began from a learned potential's search. The other methods are single points. These solution energies haven't been checked against measurements."], "members": [{"member": "TiN (Ti site)", "r²SCAN": 4.22, "PBEsol": 4.89, "RPBE": 4.41, "optB86b-vdW": 4.78}, {"member": "Ti₂N (Ti site)", "r²SCAN": 2.66, "PBEsol": 2.56, "RPBE": 2.39, "optB86b-vdW": 2.51}, {"member": "ordered TiAlN₂ (Al site)", "r²SCAN": 2.51, "PBEsol": 3.16, "RPBE": 2.8, "optB86b-vdW": 3.12}, {"member": "ordered TiAlN₂ (Ti site)", "r²SCAN": 3.53, "PBEsol": 4.35, "RPBE": 3.85, "optB86b-vdW": 4.23}, {"member": "ordered Ti₂CN (Ti site)", "r²SCAN": 4.67, "PBEsol": 5.16, "RPBE": 4.73, "optB86b-vdW": 5.05}, {"member": "hexagonal VN (V site)", "r²SCAN": 4.14, "PBEsol": 3.94, "RPBE": 3.73, "optB86b-vdW": 3.94}, {"member": "ZrN (Zr site)", "r²SCAN": 3.7, "PBEsol": 4.12, "RPBE": 3.51, "optB86b-vdW": 3.96}, {"member": "Nb₂N (Nb site)", "r²SCAN": 2.44, "RPBE": 2.18, "optB86b-vdW": 2.34}, {"member": "Nb₄N₃ (Nb site)", "r²SCAN": 2.36, "PBEsol": 2.63, "RPBE": 2.36, "optB86b-vdW": 2.56}, {"member": "hexagonal NbN (Nb site)", "r²SCAN": 3.68, "PBEsol": 3.46, "RPBE": 3.21, "optB86b-vdW": 3.46}, {"member": "orthorhombic MoN (Mo site)", "note": "Its own record lists a doubt.", "r²SCAN": 1.71, "PBEsol": 1.9, "RPBE": 1.71, "optB86b-vdW": 1.9}, {"member": "tetragonal Mo₂N (Mo site)", "note": "Its own record lists a doubt.", "r²SCAN": 0.29, "PBEsol": 0.43, "RPBE": 0.21, "optB86b-vdW": 0.36}, {"member": "HfN (Hf site)", "r²SCAN": 2.85, "PBEsol": 3.37, "RPBE": 2.66, "optB86b-vdW": 3.17}, {"member": "Ta₂N (Ta site)", "r²SCAN": 2.3, "PBEsol": 2.28, "RPBE": 2.01, "optB86b-vdW": 2.18}, {"member": "Ta₄N₅ (Ta site)", "r²SCAN": 3.01, "PBEsol": 3.61, "RPBE": 3.04, "optB86b-vdW": 3.43}, {"member": "Ta₅N₆ (Ta site)", "note": "Its own record lists a doubt.", "r²SCAN": 1.45, "RPBE": 1.85, "optB86b-vdW": 2.22}, {"member": "ordered Ta₄N₃ (Ta site)", "note": "Its own record lists a doubt.", "r²SCAN": 1.38, "PBEsol": 1.78, "RPBE": 1.21, "optB86b-vdW": 1.54}, {"member": "ordered TiTaN₂ (Ta site)", "r²SCAN": 1.56, "PBEsol": 2.48, "RPBE": 1.76, "optB86b-vdW": 2.21}, {"member": "ordered TiTaN₂ (Ti site)", "r²SCAN": 3.31, "PBEsol": 3.9, "RPBE": 3.26, "optB86b-vdW": 3.71}, {"member": "ε-TaN (Ta site)", "note": "Its own record lists a doubt.", "r²SCAN": 3.23, "PBEsol": 3.56, "RPBE": 3.1, "optB86b-vdW": 3.46}, {"member": "θ-TaN (Ta site)", "r²SCAN": 3.66, "PBEsol": 3.43, "RPBE": 3.16, "optB86b-vdW": 3.42}, {"member": "NbO-type WN (W site)", "r²SCAN": 2.27, "PBEsol": 2.58, "RPBE": 2.31, "optB86b-vdW": 2.48}, {"member": "tetragonal W₂N (W site)", "note": "Its own record lists a doubt.", "r²SCAN": 0.16, "PBEsol": 0.19, "RPBE": -0.06, "optB86b-vdW": 0.14}]}, {"quantity": "the migration barrier of the guest and a vacancy as a pair, along the easiest direction, in eV"}, {"quantity": "the activation energy at a fixed concentration of vacancies, in eV"}, {"quantity": "the binding energy of the lowest pair of the guest and a vacancy, positive where they attract, in eV"}]}